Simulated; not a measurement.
{"formula": "LiSbF6", "space_group": "R-3", "property": "phonon spectrum", "method": {"name": "harmonic phonons by finite displacements in r²SCAN", "program": "The DFT code for the forces and phonopy 4.13 for the interpolation, with our own scripts for the force constants and sums", "known_error": "In our tests of r²SCAN on insulators without moments, the highest optical frequency at Γ, without any longitudinal shift, was typically 1.3% from the measured one (91 crystals) and the entropy at 298 K 1.2% (62), with nine in ten within about 6 and 4%, but one soft polar mode was 30% too low."}, "notes": ["The force constants are from frozen waves at 4 distinct wavevectors, on a superlattice that is at least 10 Å across.", "The LO–TO splitting is from Born charges and ε∞ found by perturbation theory with r²SCAN.", "The optical frequencies at Γ are without the shift of the longitudinal modes.", "The sums over the modes are given whether or not the crystal survives to each temperature, and leave out anharmonicity and thermal expansion.", "An instability between the calculated wavevectors could be missed, as could a weak one to a uniform strain.", "The Debye temperature is that of a Debye spectrum with the same mean frequency, and can lie far from the usual one, which rests on the sound waves.", "The dispersion's lines are in the reciprocal axes of the conventional cell, and run from Γ up to the wave that doubles the primitive cell. A point with * is interpolated, which is least sure for the lowest branches, and can make a real mode imaginary. At ζ = 0 the longitudinal modes have their shift for that direction.", "Wavevectors q are in the reciprocal axes of the conventional cell.", "The values leave out spin–orbit coupling.", "The remaining notes are on the crystal's structure and ground state.", "The gap of a halide in r²SCAN is typically 25 to 35% too narrow, by our tests."], "caution": "The crystal's structure or ground state is in some doubt; see the notes after the results.", "structure": {"cell": {"a": 5.09, "c": 13.609}, "sites": [["Li", "3a", 0, 0, 0], ["Sb", "3b", 0, 0, 0.5], ["F", "18f", 0.0113, 0.3856, 0.2471]], "relaxed_in": "r²SCAN", "starting_structure": "a calculated one from the Materials Project"}, "values": {"has_imaginary_modes": false, "highest_frequency_cm-1": 700, "optical_frequencies_at_gamma_cm-1": [103, 103, 142, 178, 178, 209, 239, 250, 250, 288, 288, 291, 328, 328, 335, 555, 555, 638, 638, 641, 644], "highest_longitudinal_frequency_at_gamma_cm-1": 700, "frequencies_at_zone_boundary_cm-1": {"q = (0, 1/2, 1)": [62, 64, 94, 105, 117, 125, 182, 187, 203, 231, 245, 252, 256, 274, 294, 346, 351, 382, 555, 600, 639, 645, 645, 661], "q = (0, 0, 3/2)": [66, 66, 101, 103, 103, 133, 192, 192, 213, 265, 265, 267, 270, 270, 299, 316, 316, 399, 566, 566, 632, 632, 644, 699], "q = (1/2, 0, 1/2)": [68, 74, 93, 101, 110, 113, 177, 198, 208, 256, 264, 265, 281, 283, 310, 314, 318, 382, 565, 574, 633, 634, 645, 689]}, "dispersion_cm-1": {"(ζ, 0, 0)": {"ζ = 0": [0, 0, 0, 103, 103, 142, 178, 180, 209, 239, 250, 285, 288, 288, 291, 328, 335, 396, 555, 555, 638, 641, 644, 697], "ζ = 3/8*": [55, 63, 78, 103, 110, 123, 182, 191, 205, 251, 256, 268, 273, 283, 292, 330, 336, 384, 564, 569, 636, 638, 645, 686], "ζ = 3/4*": [56, 70, 90, 102, 110, 128, 184, 197, 207, 242, 260, 264, 278, 283, 290, 315, 355, 376, 566, 569, 633, 642, 647, 683], "ζ = 9/8*": [52, 62, 86, 104, 106, 134, 188, 191, 210, 253, 261, 267, 271, 283, 288, 327, 332, 393, 560, 570, 635, 637, 644, 693], "ζ = 3/2": [62, 64, 94, 105, 117, 125, 182, 187, 203, 231, 245, 252, 256, 274, 294, 346, 351, 382, 555, 600, 639, 645, 645, 661]}, "(ζ, ζ, 0)": {"ζ = 0": [0, 0, 0, 103, 103, 142, 178, 180, 209, 239, 250, 285, 288, 288, 291, 328, 335, 396, 555, 555, 638, 641, 644, 697], "ζ = 1/6*": [40, 56, 63, 102, 107, 130, 183, 189, 203, 245, 256, 272, 276, 283, 299, 320, 344, 386, 561, 565, 635, 641, 646, 689], "ζ = 1/4*": [59, 73, 86, 104, 110, 117, 185, 192, 197, 249, 262, 267, 273, 280, 294, 314, 355, 375, 568, 569, 633, 642, 649, 680], "ζ = 1/3*": [73, 78, 89, 106, 112, 115, 186, 189, 197, 243, 255, 267, 271, 279, 286, 323, 363, 367, 564, 580, 636, 641, 653, 668], "ζ = 1/2": [62, 64, 94, 105, 117, 125, 182, 187, 203, 231, 245, 252, 256, 274, 294, 346, 351, 382, 555, 600, 639, 645, 645, 661]}, "(0, 0, ζ)": {"ζ = 0": [0, 0, 0, 103, 103, 142, 178, 178, 209, 250, 250, 288, 288, 291, 294, 328, 328, 397, 555, 555, 638, 638, 644, 700], "ζ = 3/8*": [24, 24, 37, 103, 103, 141, 180, 180, 209, 251, 251, 286, 286, 286, 296, 327, 327, 397, 557, 557, 638, 638, 644, 700], "ζ = 3/4*": [45, 45, 69, 103, 103, 138, 185, 185, 211, 256, 256, 278, 280, 280, 298, 323, 323, 398, 560, 560, 636, 636, 644, 700], "ζ = 9/8*": [60, 60, 92, 103, 103, 135, 190, 190, 212, 262, 262, 271, 274, 274, 299, 318, 318, 399, 564, 564, 633, 633, 644, 699], "ζ = 3/2": [66, 66, 101, 103, 103, 133, 192, 192, 213, 265, 265, 267, 270, 270, 299, 316, 316, 399, 566, 566, 632, 632, 644, 699]}}, "density_of_states": {"bin_width_cm-1": 40, "percent_of_modes": [1, 8, 13, 3, 9, 4, 17, 8, 7, 4, 0, 0, 0, 2, 7, 5, 10, 2]}, "mean_frequency_cm-1": 314, "mean_frequency_by_element_cm-1": {"Li": 322, "Sb": 248, "F": 323}, "debye_temperature_of_the_mean_frequency_K": 602, "widest_gap_cm-1": 156, "branch_groups": [{"branches": 6, "range_cm-1": [0, 142], "kinetic_energy_percent": {"F": 71, "Sb": 27}}, {"branches": 3, "range_cm-1": [177, 213], "kinetic_energy_percent": {"F": 97}}, {"branches": 9, "range_cm-1": [231, 399], "kinetic_energy_percent": {"F": 61, "Li": 32}}, {"branches": 2, "range_cm-1": [555, 600], "kinetic_energy_percent": {"F": 99}}, {"branches": 4, "range_cm-1": [632, 700], "kinetic_energy_percent": {"F": 83, "Sb": 16}}], "zero_point_energy_meV_per_atom": 58.3, "vibrational_free_energy_meV_per_atom": {"50 K": 58, "100 K": 56, "200 K": 44, "298 K": 23, "600 K": -76, "1000 K": -264}, "vibrational_entropy_J_per_K_mol_atoms": {"50 K": 2.2, "100 K": 6.9, "200 K": 16.0, "298 K": 23.4, "600 K": 38.8, "1000 K": 51.0}, "isochoric_heat_capacity_J_per_K_mol_atoms": {"50 K": 4.2, "100 K": 9.7, "200 K": 16.6, "298 K": 20.0, "600 K": 23.4, "1000 K": 24.4}, "isochoric_specific_heat_at_298_K_J_per_g_K": 0.66, "mean_on_site_force_constant_N_per_m": {"Li": 44, "Sb": 826, "F": 164}, "rms_displacement_along_one_axis_at_298_K_Å": {"Li": 0.137, "Sb": 0.098, "F": 0.134}, "rms_displacement_along_one_axis_at_0_K_Å": {"Li": 0.091, "Sb": 0.036, "F": 0.067}, "rms_displacement_by_axis_at_298_K_Å": {"Li": {"c": 0.134, "perpendicular to c": 0.139}, "Sb": {"c": 0.094, "perpendicular to c": 0.1}, "F": {"c": 0.133, "perpendicular to c": 0.134}}}, "ground_state": {"method": "r²SCAN", "program": "dft", "energy_above_hull_meV_per_atom": 0, "magnetic_order": "none"}, "notes_on_the_results": {"notes": ["The zone's boundary is listed only where a wave doubles the cell. The softest mode there has 55% of its kinetic energy on Sb and 42% on F, and moves the atoms mostly perpendicular to c.", "The remaining notes are on the crystal's structure and ground state.", "Learned potentials relaxed some other structures of this formula and put them higher, and DFT didn't calculate them, so one may still be lower."]}, "run_times": {"this_property": ["r²SCAN single point, 43 runs: from 6 s (8 atoms, 128 k-points) to 20 s (16 atoms, 64 k-points) on 4 vCPUs (AMD EPYC), summing to 11 min.", "r²SCAN DFPT permittivity and Born charges with their ground state (8 atoms, 98 k-points, further k-points of its own for the field's response): 9 s on 16 vCPUs (AMD EPYC).", "phonopy, phonon spectrum and thermal properties from given force constants (8 atoms): 4 s on 4 vCPUs (AMD EPYC).", "phonopy, phonon density of states from given force constants (8 atoms): 3 s on 4 vCPUs (AMD EPYC).", "phonopy, phonon dispersion from given force constants (8 atoms): 1 s on 4 vCPUs (AMD EPYC).", "Together these used 48 vCPU-minutes."]}}